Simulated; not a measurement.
{"material": "amorphous Ti₀.₉Ca₀.₁O₁.₉ on GaN", "family": "amorphous insulators on GaN and silicon carbide", "design": {"channel": "GaN", "host": "Ti", "guest": "Ca", "share": 0.1, "nitrogen": 0}, "what": "one cell of amorphous Ti₀.₉Ca₀.₁O₁.₉", "formula": "Ca4Ti33O70", "method": "Quenched from the melt with the learned potential PET-MAD, which also gave the vibrations, and relaxed with its cell in r²SCAN (our DFT code). The gap with vibrations is from one snapshot, so its difference from the gap at rest is noisy. A gap is at Γ. It passes over one filled level for every 20 anions, and up to as many empty ones that are spread over fewer than ten atoms. Our DFT code is version 0.2.0, and VASP is version 6.6.1, in our patched build r10. PET-MAD gives forces in two ways, as the gradient of its energy and by a quicker direct prediction, which needn't agree with it. This cell was quenched with the gradient, and the glasses in the method's own check against measurements with the direct forces. The optical permittivity is from r²SCAN in VASP.", "check_against_measurements": {"summary": "Barriers for holes were compared with 18 photoemission values from three groups, mostly of simple oxides on GaN. A change of insulator within one group's values was 0.63 eV off, against 1.03 eV for predicting no change, but among the metal oxides alone it was hardly better than predicting no change. Barriers for electrons failed the same check (1.6 eV off, no better than no change), and oxynitrides, the interface's own dipole and the other properties are unchecked.", "properties": {"barrier for holes": {"bar": "missed, with an error in a change of 0.63 eV, where 0.5 was allowed and predicting no change gives 1.03", "least_change_taken_as_resolved": "0.65 eV"}}, "failed": {"barrier for electrons": "an error in a change of 1.63 eV, against a bar of 0.50 and 1.60 for predicting no change"}}, "known_limit": "Against 12 measured cases on GaN and SiC, ten of this method's conduction edges were within about 0.8 eV, as often high as low. MgO's was about 3 eV too low, and that of an oxide of Al and Ti 1.5 eV too high. So a change in the barrier for electrons between insulators was no better than predicting none.", "caveats": ["By our own rule, a cell is partly crystallised if its cations' strongest Bragg peak is over half a perfect crystal's. Glassy ones have 0.15 to 0.4 of it, and some lie between.", "The hybrid's gaps of these glasses can miss those of real films by about 2 eV either way. Silica's is 9.9 eV against a measured 8.9 (Afanas'ev and Stesmans, 2000), and MgO's barriers on GaN are 2.3 eV for holes and 0.1 for electrons, against a measured 1.2 and 2.8 (Supardan and colleagues, 2019)."], "quench_ps": 13.8, "partly_crystallised": false, "density_g_cm3": 3.15, "optical_permittivity_zz": 4.189, "gap_ev": {"r2scan": 3.366, "hse06": 4.582, "dielectric_dependent_pbe0": 5.24, "dielectric_dependent_pbe0_with_vibrations": 4.875}, "cations": {"Ca": {"anions_around": 6.75, "median_bond_angstrom": 2.428}, "Ti": {"anions_around": 5.182, "median_bond_angstrom": 1.903}}, "largest_force_left_ev_angstrom": 0.043, "structure_from_learned_potential": {"lattice_angstrom": [[11.66, 0.0, 0.0], [0.0, 11.66, 0.0], [0.0, 0.0, 11.66]], "sites_fractional": [["O", 0.0016, 0.6734, 0.1119], ["O", 0.849, 0.4162, 0.3978], ["O", 0.6476, 0.8766, 0.1773], ["O", 0.6082, 0.4616, 0.4309], ["O", 0.7609, 0.0356, 0.0548], ["O", 0.1432, 0.2181, 0.3403], ["Ti", 0.366, 0.6481, 0.1062], ["Ti", 0.289, 0.8763, 0.9469], ["Ti", 0.1471, 0.0715, 0.3982], ["Ti", 0.1634, 0.4169, 0.8622], ["Ti", 0.0042, 0.979, 0.7903], ["Ti", 0.1783, 0.533, 0.3471], ["Ti", 0.2632, 0.9253, 0.6652], ["O", 0.642, 0.7868, 0.3667], ["O", 0.3472, 0.8962, 0.8011], ["O", 0.5933, 0.3017, 0.6002], ["Ti", 0.8303, 0.5352, 0.7417], ["O", 0.957, 0.8409, 0.7337], ["O", 0.4401, 0.6003, 0.4625], ["Ti", 0.206, 0.3503, 0.5946], ["O", 0.4997, 0.7644, 0.5962], ["O", 0.0837, 0.9493, 0.3232], ["Ti", 0.9006, 0.1284, 0.0559], ["Ca", 0.114, 0.6213, 0.5894], ["O", 0.7257, 0.1576, 0.8006], ["O", 0.584, 0.012, 0.9402], ["O", 0.9207, 0.0818, 0.2055], ["O", 0.6026, 0.1342, 0.1914], ["O", 0.1945, 0.137, 0.1302], ["Ti", 0.4469, 0.4507, 0.4124], ["Ti", 0.8768, 0.6149, 0.0276], ["Ti", 0.1144, 0.2842, 0.2012], ["O", 0.9555, 0.5747, 0.6783], ["Ti", 0.3894, 0.3778, 0.1652], ["O", 0.753, 0.8126, 0.5646], ["O", 0.4047, 0.9668, 0.5989], ["O", 0.1508, 0.9944, 0.755], ["O", 0.149, 0.8118, 0.9244], ["Ti", 0.9245, 0.9873, 0.3213], ["O", 0.3209, 0.037, 0.9931], ["O", 0.4813, 0.3235, 0.2928], ["O", 0.5121, 0.1408, 0.7089], ["Ti", 0.378, 0.7368, 0.5108], ["Ti", 0.806, 0.8056, 0.7102], ["O", 0.2238, 0.8807, 0.1277], ["O", 0.9967, 0.2602, 0.0931], ["O", 0.3767, 0.3803, 0.5301], ["O", 0.7489, 0.4784, 0.6159], ["Ca", 0.5295, 0.9346, 0.7421], ["O", 0.3256, 0.4704, 0.2979], ["O", 0.7961, 0.6189, 0.2886], ["Ca", 0.1007, 0.7671, 0.2582], ["O", 0.2186, 0.644, 0.1458], ["O", 0.248, 0.7783, 0.6116], ["Ti", 0.7252, 0.3747, 0.4929], ["O", 0.0188, 0.3726, 0.8902], ["O", 0.7494, 0.6702, 0.7557], ["O", 0.0679, 0.272, 0.5932], ["O", 0.2493, 0.2903, 0.8938], ["O", 0.9849, 0.0884, 0.4494], ["O", 0.4429, 0.1625, 0.4651], ["Ti", 0.7634, 0.7585, 0.232], ["O", 0.2922, 0.2342, 0.6574], ["O", 0.4306, 0.503, 0.087], ["O", 0.8058, 0.2421, 0.5816], ["O", 0.9372, 0.0403, 0.9262], ["O", 0.6782, 0.2391, 0.3961], ["Ti", 0.2923, 0.0067, 0.1591], ["Ti", 0.3903, 0.0074, 0.4484], ["Ti", 0.5141, 0.843, 0.2743], ["Ti", 0.6766, 0.9273, 0.4705], ["O", 0.2959, 0.0451, 0.3198], ["O", 0.1932, 0.5489, 0.9361], ["Ti", 0.6664, 0.1698, 0.6584], ["Ti", 0.9165, 0.5088, 0.2931], ["O", 0.733, 0.9105, 0.8005], ["Ti", 0.5592, 0.1838, 0.3338], ["O", 0.1659, 0.4594, 0.4812], ["Ti", 0.2904, 0.2021, 0.0143], ["O", 0.659, 0.0237, 0.5945], ["O", 0.9781, 0.6474, 0.9082], ["O", 0.939, 0.0754, 0.6901], ["Ti", 0.7329, 0.037, 0.8963], ["O", 0.4232, 0.248, 0.074], ["O", 0.5462, 0.9972, 0.3825], ["Ti", 0.6003, 0.0094, 0.103], ["O", 0.8227, 0.4865, 0.9066], ["O", 0.7843, 0.9955, 0.397], ["O", 0.2219, 0.0209, 0.5246], ["O", 0.2224, 0.6688, 0.4061], ["O", 0.4518, 0.957, 0.1668], ["O", 0.8923, 0.8388, 0.2659], ["O", 0.3758, 0.7551, 0.9899], ["Ti", 0.1079, 0.6725, 0.9899], ["O", 0.2381, 0.3438, 0.1196], ["O", 0.0679, 0.4244, 0.2569], ["O", 0.8108, 0.2431, 0.9942], ["Ti", 0.4397, 0.2358, 0.607], ["Ti", 0.8982, 0.3707, 0.993], ["Ca", 0.6388, 0.6408, 0.5196], ["O", 0.0201, 0.6053, 0.3584], ["O", 0.1881, 0.4552, 0.7088], ["O", 0.7705, 0.713, 0.0779], ["O", 0.8876, 0.4755, 0.1181], ["O", 0.4596, 0.7133, 0.2149], ["O", 0.3932, 0.847, 0.3948], ["Ti", 0.9486, 0.1775, 0.575]]}, "structure_after_r2scan": {"lattice_angstrom": [[11.58, -0.035, -0.154], [-0.035, 11.622, 0.157], [-0.154, 0.157, 11.207]], "sites_fractional": [["O", 0.9909, 0.6846, 0.1089], ["O", 0.8569, 0.4148, 0.409], ["O", 0.6459, 0.8862, 0.1805], ["O", 0.6186, 0.4566, 0.4367], ["O", 0.7686, 0.0423, 0.0676], ["O", 0.1516, 0.2245, 0.35], ["Ti", 0.3357, 0.6454, 0.0986], ["Ti", 0.2455, 0.8933, 0.9303], ["Ti", 0.1541, 0.075, 0.4029], ["Ti", 0.1128, 0.4189, 0.8482], ["Ti", 0.0113, 0.9414, 0.7984], ["Ti", 0.1881, 0.5429, 0.3341], ["Ti", 0.2697, 0.9149, 0.6721], ["O", 0.6398, 0.7851, 0.3674], ["O", 0.3561, 0.8755, 0.8161], ["O", 0.6079, 0.2902, 0.613], ["Ti", 0.8366, 0.5345, 0.7543], ["O", 0.0132, 0.8395, 0.6806], ["O", 0.4514, 0.5996, 0.4613], ["Ti", 0.2175, 0.3578, 0.6007], ["O", 0.5159, 0.759, 0.6033], ["O", 0.0838, 0.9579, 0.3209], ["Ti", 0.8997, 0.1476, 0.0558], ["Ca", 0.1128, 0.6287, 0.5741], ["O", 0.7506, 0.1195, 0.8124], ["O", 0.6193, 0.9598, 0.9313], ["O", 0.9431, 0.1265, 0.2161], ["O", 0.5953, 0.1409, 0.1769], ["O", 0.181, 0.1351, 0.1311], ["Ti", 0.4567, 0.45, 0.4092], ["Ti", 0.8546, 0.626, 0.0264], ["Ti", 0.1015, 0.2846, 0.2037], ["O", 0.9391, 0.6233, 0.662], ["Ti", 0.3844, 0.3797, 0.1517], ["O", 0.7831, 0.8069, 0.5511], ["O", 0.4116, 0.9577, 0.6077], ["O", 0.1743, 0.9771, 0.7897], ["O", 0.0881, 0.8373, 0.9251], ["Ti", 0.9271, 0.0063, 0.3208], ["O", 0.3015, 0.0438, 0.984], ["O", 0.4825, 0.3242, 0.2832], ["O", 0.5246, 0.1263, 0.7226], ["Ti", 0.3891, 0.7317, 0.5149], ["Ti", 0.8624, 0.7663, 0.6869], ["O", 0.218, 0.8795, 0.1206], ["O", 0.9974, 0.2865, 0.0606], ["O", 0.3913, 0.3778, 0.5316], ["O", 0.7648, 0.4624, 0.6343], ["Ca", 0.5398, 0.9023, 0.7495], ["O", 0.3354, 0.4776, 0.2896], ["O", 0.8019, 0.627, 0.2961], ["Ca", 0.0902, 0.7763, 0.2608], ["O", 0.1985, 0.6285, 0.1683], ["O", 0.261, 0.7684, 0.6169], ["Ti", 0.7329, 0.3613, 0.5009], ["O", 0.9521, 0.4088, 0.8362], ["O", 0.7471, 0.6673, 0.7437], ["O", 0.0808, 0.2777, 0.603], ["O", 0.1826, 0.2836, 0.8888], ["O", 0.9918, 0.0881, 0.4578], ["O", 0.4507, 0.1607, 0.4711], ["Ti", 0.7638, 0.768, 0.2388], ["O", 0.3103, 0.2468, 0.6808], ["O", 0.407, 0.5096, 0.0637], ["O", 0.8146, 0.2258, 0.5914], ["O", 0.9434, 0.0467, 0.9439], ["O", 0.6843, 0.238, 0.3926], ["Ti", 0.2866, 0.0077, 0.154], ["Ti", 0.4014, 0.0069, 0.4521], ["Ti", 0.5069, 0.844, 0.2652], ["Ti", 0.6868, 0.9209, 0.4705], ["O", 0.3003, 0.0458, 0.3208], ["O", 0.1395, 0.5302, 0.9492], ["Ti", 0.6766, 0.1486, 0.6716], ["Ti", 0.9184, 0.5116, 0.2996], ["O", 0.8435, 0.8816, 0.8132], ["Ti", 0.5617, 0.1833, 0.326], ["O", 0.1832, 0.4601, 0.4761], ["Ti", 0.2632, 0.2084, 0.006], ["O", 0.6669, 0.0015, 0.6075], ["O", 0.9516, 0.6541, 0.8973], ["O", 0.9757, 0.0727, 0.709], ["Ti", 0.777, 0.9952, 0.9054], ["O", 0.4058, 0.2591, 0.0462], ["O", 0.5503, 0.9991, 0.3802], ["Ti", 0.605, 0.0104, 0.0904], ["O", 0.7821, 0.5091, 0.9216], ["O", 0.7849, 0.0065, 0.3939], ["O", 0.2249, 0.0202, 0.5377], ["O", 0.2307, 0.674, 0.4044], ["O", 0.4482, 0.9615, 0.1549], ["O", 0.8924, 0.856, 0.2628], ["O", 0.2714, 0.7256, 0.9695], ["Ti", 0.0908, 0.68, 0.9869], ["O", 0.2291, 0.3417, 0.1241], ["O", 0.0615, 0.4239, 0.2578], ["O", 0.7903, 0.2602, 0.0046], ["Ti", 0.4522, 0.2321, 0.6198], ["Ti", 0.8733, 0.3859, 0.9908], ["Ca", 0.652, 0.6348, 0.5318], ["O", 0.0263, 0.6082, 0.3658], ["O", 0.1807, 0.4691, 0.7091], ["O", 0.758, 0.7319, 0.0772], ["O", 0.8778, 0.4856, 0.1233], ["O", 0.4459, 0.7246, 0.187], ["O", 0.3993, 0.8457, 0.3941], ["Ti", 0.9636, 0.1744, 0.591]]}, "run_times": ["r²SCAN and HSE06 on the channel's crystal in our DFT code (4 atoms): 11 s on 16 vCPUs (Intel Xeon).", "melt and quench of the insulator on the channel with PET-MAD, 10 runs (287 atoms): 1,204 to 1,695 s each on 16 vCPUs (AMD EPYC).", "r²SCAN relaxation of the stack in our DFT code, 10 runs (377 atoms): 394 to 1,107 s each on 16 vCPUs (Intel Xeon).", "melt, quench and vibrations of the glass with PET-MAD, on its energy's gradient, 6 runs (107 atoms): 3,838 to 4,929 s each on 4 vCPUs (AMD EPYC).", "r²SCAN relaxation of the glass in our DFT code, 6 runs (107 atoms): 153 to 677 s each on 16 vCPUs (AMD EPYC, Intel Xeon).", "levels of the glass in our DFT code, once with HSE06 and twice with dielectric-dependent PBE0, 6 runs (107 atoms): 368 to 1,135 s each on 16 vCPUs (AMD EPYC, Intel Xeon)."]}